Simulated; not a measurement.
{"film": "amorphous In–Ga oxide (In:Ga = 3:1)", "defect": "none", "method": "Plane-wave PAW DFT in VASP 6.6.1, with the potentials In_d, Ga_d_GW, Zn, O and H, at 450 eV, in a periodic amorphous cell of about 72 metal atoms, made self-consistent at the one k-point (¼, ¼, ¼). Each run begins with a rough one in PBEsol, which in a charged cell gives a BRMIX warning, as it starts from neutral atoms. Every run is a single point at a structure that r²SCAN relaxed in our DFT code, in a cell that a learned potential had quenched. r²SCAN and LAK are meta-GGAs, and HSE06 is a screened hybrid. A quadrupole coupling, as NMR sees it, is C_Q = eQV_zz/h, where V_zz is the largest principal value in size of the electric field gradient at the nucleus, with the atoms at rest and no spin. η is that tensor's asymmetry, from 0 to 1, and near 1 the sign of C_Q means little. Q is 2.85783 for ²H, −25.58 for ¹⁷O, 772 for ¹¹⁵In, 107 for ⁷¹Ga and 122 for ⁶⁷Zn, in mb (Pyykkö, Mol. Phys. 116, 1328, 2018), the last good to 8%. The cores are frozen, so their polarisation is left out. Semicore r²SCAN frees the s and p shells under the metals' d shells, with their _sv_GW potentials at 520 eV. In, Ga and Zn count as bonded to O within 2.65, 2.35 and 2.5 Å, and to H within 2.45, 2.2 and 2.25, and H to O within 1.3.", "film's_making": "The film is modelled by 8 cubic, periodic and stoichiometric cells of 180 atoms, with no surface and no hydrogen of their own. A learned potential cooled each from a melt, at 10 K/ps from 1,900 to 700 K, at no pressure. r²SCAN relaxed the cells to zero pressure, though a cube keeps a shear stress of about 1 GPa, and aged them: it put a vacancy (neutral, and +2) or a proton at each O, or a hydride beside each metal atom, relaxed, undid that and relaxed again, and kept any form that was over 0.04 eV lower with no O–O or metal–metal bond. A wider search can still find lower ones. A sputtered or ALD film isn't made so, and its structure may differ.", "known_errors": "Against PySCF's r²SCAN with all electrons in 11 small molecules, the gradients at In, Ga and Zn were on average 10 to 12% too small with the usual potentials, and 2 to 4% with semicore ones, which free the next s and p shells. With either they were about 4% too small at O, and 3% too large at H. In four cells of amorphous InGaZnO₄, semicore potentials raised In's by 10%, Ga's by 9% and Zn's by 4%. No value here is corrected for that. In five defects' cells with the usual potentials, a cutoff of 600 eV or four k-points moved an element's in r²SCAN by under 1% on average. No larger cell was tried, and no second code has repeated a film.", "lab_check": "Against seven measured couplings of Zn, Ga and O in crystalline oxides and hydroxides, r²SCAN's median miss was 20%, which misses our bar of 15%, LAK's 20% and HSE06's 18%. r²SCAN's were 20 to 26% too small at three Ga, 43% at the one Zn, and up to 17% too large at three O. With semicore potentials, which we tried afterwards, its median miss was 18%. We found none at In or H, or in a film.", "series": "Quadrupole couplings: perfect cells of amorphous In–Ga oxide (In:Ga = 3:1)", "cell": {"name": "cell 3", "atoms": "In54 Ga18 O108", "side_Å": 13.35, "film's_density_g/cm³": 6.51}, "¹¹⁵In": {"columns": "the atom (and its neighbours), its shortest and longest bonds in Å, C_Q in MHz in r²SCAN, LAK, HSE06 and semicore r²SCAN, and η in r²SCAN", "rows": ["0 (5 O) 2.05 2.19 268 265 282 297 0.67", "1 (6 O) 2.05 2.42 -359 -356 -381 -384 0.77", "2 (6 O) 2.16 2.29 207 206 217 229 0.33", "3 (5 O) 2.09 2.23 -118 -117 -126 -124 0.82", "4 (5 O) 2.08 2.31 -307 -303 -324 -327 0.24", "5 (6 O) 2.11 2.34 -160 -159 -170 -177 0.41", "6 (5 O) 2.08 2.20 -182 -181 -191 -192 0.49", "7 (6 O) 2.03 2.59 -348 -348 -364 -363 0.48", "8 (6 O) 2.14 2.29 -172 -170 -181 -186 0.72", "9 (6 O) 2.11 2.32 182 180 192 205 0.34", "10 (6 O) 2.03 2.36 -367 -366 -387 -386 0.05", "11 (6 O) 2.08 2.37 147 145 156 159 0.98", "12 (5 O) 2.07 2.19 254 252 265 273 0.30", "13 (6 O) 2.08 2.24 -184 -184 -194 -199 0.83", "14 (6 O) 2.10 2.50 -184 -181 -194 -191 0.84", "15 (6 O) 2.08 2.27 181 180 189 195 0.30", "16 (5 O) 2.04 2.35 -264 -260 -278 279 0.94", "17 (5 O) 2.05 2.20 -255 -254 -269 -269 0.13", "18 (6 O) 2.03 2.38 -199 -199 -209 -213 0.78", "19 (6 O) 2.10 2.25 134 132 141 149 0.52", "20 (5 O) 2.07 2.18 -208 -206 -220 -228 0.54", "21 (6 O) 2.13 2.34 220 218 230 227 0.05", "22 (7 O) 2.13 2.62 -132 -132 -137 -151 0.22", "23 (6 O) 2.10 2.24 121 120 128 -137 0.94", "24 (6 O) 2.11 2.50 225 225 236 246 0.42", "25 (5 O) 2.15 2.30 245 243 257 270 0.62", "26 (6 O) 2.14 2.27 -137 -135 -144 -155 0.39", "27 (6 O) 2.04 2.30 202 201 212 213 0.78", "28 (5 O) 2.09 2.20 101 102 106 -114 0.95", "29 (5 O) 2.06 2.28 -234 -232 -246 -251 0.51", "30 (6 O) 2.06 2.55 -325 -321 -344 -345 0.52", "31 (6 O) 2.13 2.43 115 114 122 134 0.74", "32 (6 O) 2.04 2.54 -375 -372 -399 -405 0.57", "33 (5 O) 2.05 2.24 310 307 326 349 0.65", "34 (6 O) 2.12 2.61 122 122 127 146 0.89", "35 (5 O) 2.05 2.23 171 171 180 183 0.76", "36 (6 O) 2.07 2.60 233 230 244 265 0.41", "37 (6 O) 2.11 2.43 223 221 235 246 0.51", "38 (5 O) 2.05 2.24 97 98 102 102 0.70", "39 (6 O) 2.07 2.40 205 202 215 217 0.64", "40 (5 O) 2.08 2.24 -195 -193 -207 -211 0.57", "41 (6 O) 2.14 2.28 204 201 214 224 0.23", "42 (6 O) 2.12 2.28 221 219 231 229 0.72", "43 (6 O) 2.10 2.34 -207 -205 -217 -222 0.23", "44 (6 O) 2.09 2.30 162 159 171 171 0.47", "45 (5 O) 2.12 2.34 -177 -176 -187 -199 0.29", "46 (6 O) 2.10 2.42 198 194 208 211 0.56", "47 (6 O) 2.09 2.35 168 166 177 175 0.81", "48 (6 O) 2.08 2.37 221 220 231 247 0.95", "49 (6 O) 2.04 2.42 -280 -278 -296 -301 0.24", "50 (5 O) 2.03 2.25 381 377 401 402 0.80", "51 (5 O) 2.07 2.34 -259 -257 -274 -268 0.62", "52 (5 O) 2.06 2.22 185 183 196 198 0.71", "53 (5 O) 2.02 2.25 -259 -256 -274 284 1.00"], "mean_size_of_C_Q_MHz": {"all": {"r²SCAN": 215, "LAK": 213, "HSE06": 226, "semicore r²SCAN": 232}, "the 20 with 5 O": {"r²SCAN": 224, "LAK": 222, "HSE06": 235, "semicore r²SCAN": 241}, "the 33 with 6 O": {"r²SCAN": 212, "LAK": 210, "HSE06": 223, "semicore r²SCAN": 229}}}, "⁷¹Ga": {"columns": "the atom (and its neighbours), its shortest and longest bonds in Å, C_Q in MHz in r²SCAN, LAK, HSE06 and semicore r²SCAN, and η in r²SCAN", "rows": ["54 (4 O) 1.79 1.89 19.5 19.6 20.2 21.0 0.88", "55 (4 O) 1.84 1.93 -21.2 -21.0 -22.1 -23.0 0.29", "56 (4 O) 1.81 1.98 22.6 22.9 23.3 24.1 0.72", "57 (5 O) 1.85 2.09 -27.6 -27.9 -28.7 -29.9 0.39", "58 (5 O) 1.85 2.08 -6.8 -6.8 -7.0 -6.6 0.62", "59 (4 O) 1.83 1.91 10.8 10.8 11.2 11.9 0.95", "60 (4 O) 1.82 1.93 17.0 17.1 17.8 18.2 0.92", "61 (5 O) 1.88 1.98 7.4 7.4 7.7 7.8 0.25", "62 (4 O) 1.83 1.86 -13.7 -13.9 -14.5 -15.4 0.44", "63 (4 O) 1.80 1.90 20.6 20.6 21.2 22.2 0.50", "64 (4 O) 1.80 1.92 -24.7 -24.8 -25.9 -27.2 0.10", "65 (4 O) 1.80 1.92 21.0 21.1 21.8 22.7 0.62", "66 (4 O) 1.78 1.88 18.3 18.4 19.0 19.9 0.93", "67 (4 O) 1.81 1.88 20.0 20.1 20.7 21.5 0.15", "68 (4 O) 1.82 1.89 21.1 21.0 21.9 22.6 0.05", "69 (4 O) 1.83 1.91 -8.9 -9.0 -9.2 -9.9 0.96", "70 (4 O) 1.82 1.84 14.4 14.5 15.1 15.4 0.14", "71 (4 O) 1.84 1.87 11.2 11.2 11.6 12.5 0.78"], "mean_size_of_C_Q_MHz": {"all": {"r²SCAN": 17.0, "LAK": 17.1, "HSE06": 17.7, "semicore r²SCAN": 18.4}, "the 15 with 4 O": {"r²SCAN": 17.7, "LAK": 17.7, "HSE06": 18.4, "semicore r²SCAN": 19.2}, "the 3 with 5 O": {"r²SCAN": 13.9, "LAK": 14.0, "HSE06": 14.5, "semicore r²SCAN": 14.8}}}, "¹⁷O": {"columns": "the atom (and its neighbours), its shortest and longest bonds in Å, C_Q in MHz in r²SCAN, LAK, HSE06 and semicore r²SCAN, and η in r²SCAN", "rows": ["72 (In2Ga) 1.86 2.14 5.41 5.01 5.67 5.41 0.24", "73 (In3Ga) 1.85 2.22 1.89 1.83 1.93 1.89 0.55", "74 (In2Ga) 1.84 2.18 4.59 4.20 4.86 4.59 0.11", "75 (In3Ga) 1.86 2.55 -2.76 -2.67 -2.85 -2.78 0.66", "76 (In3Ga) 1.93 2.22 -3.56 -3.39 -3.66 -3.57 0.07", "77 (In4) 2.13 2.40 -1.90 -1.75 -2.05 -1.91 0.81", "78 (In4) 2.11 2.29 1.15 -1.04 1.27 1.14 0.95", "79 (In4) 2.08 2.23 -2.32 -2.16 -2.46 -2.30 0.35", "80 (In3Ga) 1.97 2.22 -2.90 -2.81 -2.96 -2.89 0.22", "81 (In3) 2.04 2.12 4.20 3.81 4.50 4.20 0.46", "82 (In4) 2.12 2.28 -1.97 -1.89 -2.01 -1.95 0.81", "83 (In2Ga) 1.83 2.18 6.20 5.74 6.48 6.22 0.35", "84 (In4) 2.13 2.19 -1.44 -1.36 -1.53 -1.43 0.83", "85 (InGa2) 1.85 2.20 4.46 4.22 4.57 4.46 0.59", "86 (In4) 2.08 2.42 -3.23 -2.97 -3.42 -3.22 0.35", "87 (In3Ga) 2.02 2.30 1.87 1.76 1.96 1.88 0.43", "88 (In3Ga) 1.85 2.62 4.86 4.53 5.09 4.86 0.57", "89 (In4) 2.14 2.31 2.28 2.20 2.34 2.27 0.59", "90 (InGa2) 1.83 2.27 3.96 3.72 4.11 3.96 0.71", "91 (In3Ga) 1.92 2.42 -2.51 -2.38 -2.58 -2.48 0.82", "92 (In2Ga) 1.83 2.15 4.52 4.14 4.79 4.51 0.25", "93 (InGa2) 1.86 2.14 4.89 4.54 5.13 4.90 0.32", "94 (In2Ga) 1.80 2.34 5.94 5.54 6.18 5.96 0.80", "95 (In2Ga) 1.78 2.14 4.57 4.23 4.81 4.58 0.74", "96 (In2Ga) 1.88 2.12 -3.96 -3.73 -4.16 -3.93 0.79", "97 (In3Ga) 1.90 2.35 -3.11 -2.98 -3.18 -3.11 0.48", "98 (In3Ga) 1.90 2.33 -1.77 -1.64 -1.89 -1.76 0.61", "99 (In2Ga) 1.84 2.15 3.26 3.02 3.42 3.29 0.51", "100 (In2Ga) 1.84 2.20 5.86 5.53 6.07 5.86 0.58", "101 (In2Ga) 1.88 2.28 3.86 3.69 3.97 3.85 0.59", "102 (In4) 2.16 2.30 1.53 1.48 1.63 1.51 0.67", "103 (In4) 2.03 2.50 3.44 3.14 3.67 3.42 0.28", "104 (In2Ga) 1.80 2.12 5.23 4.78 5.44 5.22 0.36", "105 (In3Ga) 1.88 2.25 1.35 1.30 1.41 1.35 0.48", "106 (In3Ga) 1.87 2.30 -2.47 -2.30 -2.53 -2.47 0.68", "107 (In3) 2.06 2.14 3.73 3.46 3.96 3.72 0.62", "108 (In4) 2.18 2.59 2.06 -1.93 2.22 2.07 0.97", "109 (In4) 2.17 2.35 2.42 2.19 2.65 2.43 0.38", "110 (In3) 2.04 2.11 5.74 5.33 5.99 5.74 0.20", "111 (In2Ga) 1.82 2.13 -3.21 -2.97 -3.36 -3.19 0.88", "112 (In4) 2.13 2.31 2.76 2.55 2.91 2.76 0.27", "113 (In4) 2.11 2.34 1.51 1.35 1.61 1.49 0.42", "114 (In4) 2.15 2.36 2.96 2.71 3.15 2.94 0.71", "115 (In2Ga) 1.80 2.15 5.53 5.18 5.74 5.52 0.04", "116 (InGa2) 1.79 2.11 5.04 4.59 5.28 5.04 0.14", "117 (In4) 2.14 2.28 1.51 1.45 1.62 1.50 0.97", "118 (In4) 2.15 2.31 2.26 2.03 2.46 2.25 0.72", "119 (In4) 2.10 2.26 -1.60 -1.45 -1.70 -1.57 0.12", "120 (In2Ga) 1.84 2.16 5.28 4.89 5.55 5.28 0.55", "121 (In4) 2.12 2.22 2.47 2.36 2.56 2.45 0.94", "122 (In3Ga) 1.86 2.38 2.02 1.85 2.17 2.03 0.55", "123 (In3Ga) 1.90 2.32 -2.16 -2.06 -2.23 -2.16 0.71", "124 (In3) 2.03 2.07 5.74 5.14 6.06 5.70 0.22", "125 (In2Ga) 1.85 2.26 -3.00 -2.89 -3.10 -3.01 0.73", "126 (In4) 2.08 2.38 3.34 3.14 3.52 3.33 0.28", "127 (In2Ga2) 1.91 2.37 3.28 3.15 3.38 3.28 0.36", "128 (In3) 2.11 2.19 4.51 4.23 4.77 4.51 0.73", "129 (In4) 2.08 2.35 4.12 3.86 4.31 4.10 0.46", "130 (In3) 2.12 2.17 3.60 3.31 3.84 3.58 0.30", "131 (In2Ga2) 1.91 2.42 -3.24 -3.11 -3.29 -3.23 0.23", "132 (In3Ga) 1.91 2.20 2.42 2.26 2.53 2.41 0.92", "133 (In2Ga2) 1.86 2.20 1.92 1.85 1.99 1.93 0.77", "134 (In4) 2.15 2.29 4.74 4.33 5.04 4.74 0.38", "135 (In2Ga) 1.82 2.15 5.45 4.99 5.74 5.44 0.06", "136 (In3) 2.05 2.08 5.15 4.70 5.42 5.15 0.60", "137 (In3) 2.04 2.13 5.73 5.24 6.07 5.74 0.39", "138 (In3) 2.07 2.14 4.20 3.79 4.48 4.19 0.45", "139 (InGa2) 1.87 2.19 -3.98 -3.76 -4.13 -4.00 0.70", "140 (In3) 2.09 2.21 4.83 4.50 5.11 4.82 0.72", "141 (In2Ga) 1.92 2.24 2.78 2.60 2.90 2.76 0.80", "142 (InGa2) 1.84 2.18 3.83 3.55 4.00 3.84 0.71", "143 (In2Ga) 1.82 2.18 4.14 3.84 4.35 4.14 0.54", "144 (In2Ga) 1.82 2.24 5.37 4.95 5.64 5.38 0.28", "145 (In3Ga) 1.88 2.20 2.94 2.78 3.03 2.93 0.79", "146 (In3) 2.04 2.07 5.71 5.34 5.95 5.69 0.23", "147 (In3Ga) 2.09 2.24 -1.75 -1.70 -1.78 -1.73 0.91", "148 (In2Ga) 1.84 2.15 4.93 4.58 5.18 4.94 0.55", "149 (InGa2) 1.81 2.31 6.07 5.71 6.27 6.09 0.21", "150 (In2Ga) 1.85 2.20 4.83 4.50 5.03 4.82 0.58", "151 (In3Ga) 1.82 2.34 -1.82 -1.68 -1.89 -1.82 0.89", "152 (In2Ga) 1.87 2.15 5.57 5.09 5.86 5.58 0.24", "153 (In3Ga) 1.85 2.34 2.68 2.49 2.83 2.69 0.65", "154 (In4) 2.12 2.25 -1.47 -1.39 -1.53 -1.45 0.92", "155 (In3) 2.07 2.12 4.06 3.68 4.33 4.06 0.49", "156 (In4) 2.06 2.54 1.88 1.67 2.09 1.88 0.22", "157 (In3) 2.03 2.21 4.35 4.01 4.61 4.36 0.78", "158 (In4) 2.10 2.30 2.65 2.53 2.78 2.66 0.65", "159 (In3Ga) 1.84 2.28 -2.99 -2.84 -3.07 -3.00 0.45", "160 (In4) 2.12 2.50 3.02 2.81 3.19 3.01 0.69", "161 (In2Ga) 1.87 2.17 5.56 5.22 5.75 5.54 0.31", "162 (In3Ga) 1.98 2.25 -2.49 -2.32 -2.58 -2.48 0.86", "163 (In4) 2.07 2.43 -2.44 -2.24 -2.62 -2.44 0.79", "164 (In2Ga) 1.81 2.07 6.28 5.83 6.51 6.28 0.07", "165 (In4) 2.08 2.60 2.83 2.60 3.00 2.83 0.40", "166 (In2Ga) 1.85 2.25 -3.26 -3.08 -3.41 -3.27 0.91", "167 (In2Ga) 1.85 2.13 3.79 3.43 4.04 3.80 0.58", "168 (In3Ga) 1.92 2.42 4.85 4.53 5.05 4.85 0.47", "169 (In2Ga) 1.82 2.28 1.58 1.48 1.65 1.57 0.84", "170 (InGa2) 1.81 2.14 4.05 3.77 4.24 4.06 0.82", "171 (In3Ga) 1.82 2.41 -2.83 -2.69 -2.93 -2.84 0.16", "172 (In3) 2.05 2.13 5.58 5.09 5.89 5.57 0.19", "173 (In4) 2.12 2.27 -1.70 -1.65 -1.78 -1.69 0.32", "174 (In4) 2.14 2.19 -1.32 -1.20 -1.42 -1.31 0.31", "175 (In3) 2.03 2.13 4.58 4.33 4.77 4.56 0.35", "176 (In2Ga) 1.82 2.19 5.02 4.64 5.26 5.01 0.23", "177 (In2Ga) 1.88 2.24 3.30 3.02 3.52 3.32 0.67", "178 (In3Ga) 1.89 2.33 2.18 1.98 2.34 2.17 0.35", "179 (In3Ga) 1.98 2.29 -1.98 -1.97 -2.01 -1.98 0.42"], "mean_size_of_C_Q_MHz": {"all": {"r²SCAN": 3.51, "LAK": 3.27, "HSE06": 3.68, "semicore r²SCAN": 3.51}, "the 52 with 3 metals": {"r²SCAN": 4.62, "LAK": 4.28, "HSE06": 4.84, "semicore r²SCAN": 4.62}, "the 56 with 4 metals": {"r²SCAN": 2.48, "LAK": 2.33, "HSE06": 2.6, "semicore r²SCAN": 2.48}}}, "run_times": ["r²SCAN ground state, with core levels and field gradients, in VASP (180 atoms): 660 s on 16 vCPUs (Intel Xeon).", "LAK ground state, with core levels and field gradients, in VASP (180 atoms): 690 s on 16 vCPUs (AMD EPYC).", "HSE06 ground state, with core levels and field gradients, in VASP (180 atoms): 3,188 s on 16 vCPUs (Intel Xeon).", "semicore r²SCAN ground state, with core levels and field gradients, in VASP (180 atoms): 2,065 s on 16 vCPUs (AMD EPYC)."]}